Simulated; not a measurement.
{"formula": "Sn(AsO4)F", "space_group": "Pnma", "property": "electronic permittivity and Born charges", "method": {"name": "HSE06 perturbation theory, with the ions held, on the structure from r²SCAN", "program": "dft", "known_error": "In our tests of HSE06 on 19 crystals without moments, the electronic permittivity was typically 2% from the measured one, and at worst 35% too low."}, "notes": ["The indices and the reflectance, at normal incidence, hold well below the gap and above the vibrations, and the polarisability is by Clausius and Mossotti's relation. A single permittivity is a mean over directions, and the single index and the reflectance follow from the mean electronic permittivity. The principal indices are listed lowest first, and the birefringence is their spread.", "Tensors have x along a and y in the plane of a and b, and a Born tensor is that of the atom at its site's listed position, with a row for each direction of the field. An element's sites are numbered in the structure's order.", "The structure's stability wasn't tested in HSE06.", "The values leave out spin–orbit coupling.", "The remaining notes are on the crystal's structure and ground state.", "The gap in r²SCAN is typically 20 to 30% too narrow, by our tests."], "structure": {"cell": {"a": 7.867, "b": 6.596, "c": 7.503}, "sites": [["Sn", "4c", 0.1234, 0.25, 0.2479], ["As", "4c", 0.3732, 0.25, 0.8711], ["O", "4c", 0.0532, 0.25, 0.5062], ["O", "4c", 0.1934, 0.25, 0.9911], ["O", "8d", 0.1262, 0.5519, 0.2312], ["F", "4c", 0.3732, 0.25, 0.3324]], "relaxed_in": "r²SCAN", "starting_structure": "a guess, made by putting other elements into another crystal's structure, and relaxing or resizing it with learned potentials"}, "values": {"electronic_permittivity": 2.85, "refractive_index": 1.69, "principal_refractive_indices": [1.644, 1.681, 1.736], "birefringence": 0.093, "reflectance_below_the_gap": 0.065, "electronic_polarisability_Å3_per_formula_unit": 8.86, "electronic_permittivity_tensor": [[2.7, 0, 0], [0, 3.01, 0], [0, 0, 2.83]], "born_charges_e": [{"site": "Sn", "mean": 4.35, "tensor": [[4.3, 0, -0.87], [0, 4.67, 0], [-0.35, 0, 4.08]]}, {"site": "As", "mean": 3.69, "tensor": [[3.49, 0, 0.01], [0, 3.97, 0], [-0.31, 0, 3.62]]}, {"site": "O1", "mean": -1.65, "tensor": [[-1.78, 0, 0.91], [0, -1.21, 0], [0.71, 0, -1.95]]}, {"site": "O2", "mean": -1.7, "tensor": [[-1.76, 0, 0.88], [0, -1.08, 0], [0.99, 0, -2.25]]}, {"site": "O3", "mean": -1.71, "tensor": [[-1.02, -0.02, 0.09], [-0.02, -2.78, -0.64], [0.01, -0.67, -1.32]]}, {"site": "F", "mean": -1.28, "tensor": [[-2.21, 0, 0.01], [0, -0.79, 0], [0.28, 0, -0.85]]}]}, "ground_state": {"method": "r²SCAN", "program": "dft", "energy_above_hull_meV_per_atom": 0, "magnetic_order": "none"}, "run_times": {"this_property": ["HSE06 single point (28 atoms, 8 k-points): 19 s on 16 vCPUs (AMD EPYC).", "HSE06 DFPT permittivity and Born charges with their ground state (28 atoms, 8 k-points, further k-points of its own for the field's response): 93 s on 16 vCPUs (AMD EPYC).", "Together these used 30 vCPU-minutes."]}}